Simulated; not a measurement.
{"formula": "Tb2FeGa8", "space_group": "P4/mmm", "property": "relaxed structure and formation energy", "method": {"name": "r²SCAN", "program": "our DFT code", "known_error": "On magnetic metals in our tests, it missed measured formation enthalpies by 0.08 eV per atom and volumes by 2% on average. Its competing phases and elements may have used one too. Put on one zero, their energies agreed within 0.13 meV per atom in nine of ten, but about one magnetic run in fifty ended in another state."}, "notes": ["A learned potential took the relaxation's first steps, and DFT finished it. No distortion of lower symmetry was looked for, except any that an order of spins or orbitals brings, so the crystal may be unstable against one.", "The hull is built from a list of measured and predicted phases of these elements, in the same method. Most of those were relaxed by a learned potential and then loosely by DFT, which in a few left the potential's cell as it was.", "The states at the Fermi level are averaged over about 0.1 eV.", "A label such as Ga1 counts that element's sites, in the structure's order.", "Our list of phases has no other structure of this formula, so none was compared.", "Tb is calculated as trivalent, with its 4f electrons held in the core, so their moment and levels are left out. Its PAW file is pslibrary's, regenerated with an added f projector that was set by agreement with VASP.", "Holding 4f in the core leaves false steps in formation energy from one lanthanide to the next. The energy above the hull mostly cancels these steps. r²SCAN puts the magnetic metals Cr, Fe and Co too low in energy beside many of their compounds, so one that has been made can seem unstable, most of all where that element is among its competing phases. In our tests, the formation energies of CoSb, Co₂P, Zr₂Co, HfCo₂, FeGe, FeSi and Cr₃Si lay about 0.1 to 0.2 eV per atom above measured ones, but those of Pt's alloys with Cr or Fe (CrPt₃, FePt, FePt₃ and Fe₃Pt) lay about as far below. A frozen 4f shell overstates the lanthanides' contraction. In our r²SCAN tests against measured cells, insulators' volumes were typically 2% too large with Pr or Nd and 1 to 2% too small with Dy to Tm, against 0.5% too large with Y, La or Lu.", "r²SCAN can give a metal moments that are too large, or that the real one lacks, and can choose the wrong order."], "values": {"formation_energy_eV_per_atom": -0.451, "energy_above_hull_meV_per_atom": 20, "band_gap_eV": 0.0, "states_at_fermi_level_per_eV_per_atom": 0.32, "unenhanced_sommerfeld_coefficient_mJ_per_K2_per_mol_of_atoms": 0.76, "density_g_per_cm3": 7.8, "volume_Å3_per_atom": 18.02, "magnetic_order_without_4f_moments": "antiferromagnetic", "kind_of_order_is_decided_in_this_method": true, "net_moment_without_4f_moments_μB_per_formula_unit": 0.0, "dimensions_of_bonding": 3, "is_polar": false, "nearest_neighbours_Å": {"Fe–Ga": 2.48, "Ga–Ga": 2.6, "Tb–Ga": 2.98}, "neighbours": {"Tb": "12 Ga (4 at 2.98, 4 at 2.99 and 4 at 3.01 Å)", "Fe": "8 Ga at 2.48 Å [cube]", "Ga1": "8 Ga (4 at 2.98 and 4 at 3.02 Å) and 4 Tb at 3.01 Å [cuboctahedron]", "Ga2": "8 Ga (4 at 2.98 and 4 at 3.02 Å) and 4 Tb at 2.98 Å [cuboctahedron]", "Ga3": "2 Fe at 2.48 Å, 7 Ga (1 at 2.60 and 6 at 2.98 Å) and 2 Tb at 2.99 Å"}, "shortest_distances_of_other_pairs_Å": {"Tb–Fe": 3.42}, "lowest_mixture_of_other_formulas": [{"formula": "TbFeGa5", "space_group": "P4/mmm", "share_of_atoms": 0.636, "formation_energy_eV_per_atom": -0.395, "structure_is_by_analogy": true}, {"formula": "TbGa3", "space_group": "P6_3/mmc", "share_of_atoms": 0.364, "formation_energy_eV_per_atom": -0.602, "structure_is_from": "the Materials Project"}], "energy_above_that_mixture_meV_per_atom": 20}, "structure": {"cell": {"a": 4.221, "c": 11.127}, "sites": [["Tb", "2g", 0, 0, 0.3075], ["Fe", "1a", 0, 0, 0], ["Ga", "2e", 0, 0.5, 0.5], ["Ga", "2h", 0.5, 0.5, 0.3059], ["Ga", "4i", 0, 0.5, 0.1169]], "relaxed_in": "r²SCAN", "before_relaxation": {"source": "a calculated one from the Materials Project", "space_group": "P4/mmm", "cell": {"a": 4.267, "c": 11.147}, "sites": [["Tb", "2g", 0, 0, 0.3038], ["Fe", "1a", 0, 0, 0], ["Ga", "2e", 0, 0.5, 0.5], ["Ga", "2h", 0.5, 0.5, 0.3018], ["Ga", "4i", 0, 0.5, 0.114]]}}, "notes_on_the_results": {"notes": ["The formation energy is relative to hcp Tb (taken without spin, though weak 5d moments would lower it by about 20 meV per atom), ferromagnetic bcc Fe and α-Ga.", "The relaxed crystal is itself among the listed phases, one from the Materials Project, and the Materials Project or the COD lists a sample in its space group."]}, "run_times": {"relaxation_and_ground_state": ["The learned potential PET-OMat, first guess at the structure, which DFT may not use (11 atoms): 8 s on 4 vCPUs (AMD EPYC).", "Our DFT code, r²SCAN single point, 6 runs (11 atoms): from 14 s (50 k-points, spin-polarised) to 33 s (256 k-points, spin-polarised, light settings) on 4 vCPUs (AMD EPYC), summing to 2.2 min.", "Our DFT code, r²SCAN single point, 10 runs (spin-polarised): from 12 s (22 atoms, 100 k-points, light settings) to 29 s (22 atoms, 128 k-points, light settings) on 16 vCPUs (AMD EPYC), summing to 3.1 min.", "Our DFT code, r²SCAN relaxation, 4 runs (spin-polarised): from 13 s (11 atoms, 196 k-points, 6 steps) to 35 s (22 atoms, 243 k-points, 4 steps) on 16 vCPUs (AMD EPYC), summing to 94 s.", "Our DFT code, r²SCAN single point with band energies (22 atoms, 243 k-points, bands at 60 k-points, spin-polarised): 36 s on 16 vCPUs (AMD EPYC).", "Together these used 94 vCPU-minutes."]}}